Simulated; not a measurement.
{"fragment": "Ti(CH3)2Cp2", "formula": "TiC12H16", "abbreviations": {"Cp": "cyclopentadienyl, C5H5"}, "face": "TiN(100)", "about": "Part of a network of reactions for the thermal atomic layer deposition of TiN on itself. The slab was cut from the crystal at rev-vdW-DF2's lattice (a = 4.230 Å), and is 6.4 Å thick, with its lowest 50% of atoms held and N and Ti outermost. In rev-vdW-DF2 it had the lowest surface energy of 6 endings with the film's own formula, of 6 low-index faces that aren't polar, each in its smallest cell. In rev-vdW-DF2's tests of this slab with Cl, CO and an adatom, a finer k-mesh than the energies' moved an energy of adsorption by up to 0.03 eV (1.4%), a wider cell (where the site was the same) by 0.010 eV (0.5%), and more held layers by 0.12 eV (6.2%), where the percentages are of those energies' mean size. Its low work function can bring the program's warning of density in the vacuum, but 7.5 Å more vacuum moved the energies of NH₃, NH₂ and Br by under 0.001 eV (0.1% of their binding). Vibrations are taken on a rigid slab, so by the reduced mass the stretch of a bond to one of its N, other than H's, can be a quarter or more too low.", "method": "Plane-wave PAW DFT. rev-vdW-DF2 made the structures and vibrations, from starts that learned potentials proposed, and r²SCAN+rVV10, optB88-vdW and RPBE are single points on those structures. optB88-vdW is close kin to rev-vdW-DF2, so their agreement shows little, and RPBE has no dispersion, so it binds large fragments too weakly. A star marks what is adsorbed. Each fragment is alone in its cell on a clean face, where a film that grows is crowded and rough. Energies are electronic, with no zero-point energy unless they say so. The slab is Ti60N60, with its lowest 60 atoms held, in a cell of 1.34 nm² by 27.5 Å, with a dipole correction. Its k-mesh is 2×2 shifted for structures and 2×2 shifted for energies, which are extrapolated from a Gaussian smearing of 0.2 eV. Each energy had a search for lower electronic states. rev-vdW-DF2's also tested for a magnet, and the other methods have spin only where it found one. Free molecules and solids were relaxed in rev-vdW-DF2 too, in cells and meshes of their own, and each method has one cutoff for them and the slab. Atoms count as bonded within 1.22 times the sum of their covalent radii plus 0.1 Å, and hollows of different stacking aren't told apart. Wavenumbers are with the slab held still, so by the reduced mass the stretch of a bond to one of its atoms is too low, by up to about half where that atom is much the lighter.", "search": "The learned potential PET-MAD relaxed 112 starts, which were made by bringing the free molecule down onto the face, so a form that lies behind a barrier isn't among them. It then tried 96 changes to the lowest. Another learned potential relaxed 144 more starts. DFT relaxed 4 of the proposed structures. Its metal stayed off the slab. ", "known_errors": ["Against 9 binding energies of H, O and small molecules on Ru, Rh and Ir, derived from measurements, the mean absolute error was 0.33 eV (29% of the mean size) in rev-vdW-DF2, 0.49 (43%) in r²SCAN+rVV10, 0.33 (29%) in optB88-vdW and 0.29 (25%) in RPBE. In rev-vdW-DF2, all of them were too strong. RPBE's error is mostly that of NH₃ and two alkanes, which it binds too weakly or not at all. In rev-vdW-DF2, 7 differences between them of over 0.2 eV (0.61 on average) were 25% off, and 100% had the right sign. So rev-vdW-DF2 missed our pass mark (0.2 eV and 25%, with differences under 50% off and 85% right in sign). Trends between faces are barely tested. No measured case had a halogen, a precursor or a large ligand, or was on Mo or a compound.", "In all 26 whole reactions that were checked against tabulated enthalpies (of metal halides, carbonyls and RuO₄), all four methods put the way from the gaseous precursor to the film too far uphill, by a mean 1.6 to 1.9 eV a molecule (47% to 57% of the mean size). Their spread doesn't show this error, and how it's shared among the steps is unknown.", "A random 75 early fragments were searched again, about three times as hard and from another seed. In rev-vdW-DF2 that found a state over 0.1 eV lower (3% of a mean formation energy) in 6 of them, by at most 0.8 eV. The larger ones among them had had about 50 to 65 starts on PET-MAD, where later ones have 112."], "adsorption_energy_eV": {"reaction": "Ti(CH3)2Cp2(g) → Ti(CH3)2Cp2*", "rev-vdW-DF2": -0.87, "r²SCAN+rVV10": -1.08, "optB88-vdW": -1.05, "RPBE": 0.29, "range": "1.37 eV, 167% of their mean size (0.21 eV without RPBE)", "signs": "differ, but only by RPBE's"}, "formation_energy_eV": {"reaction": "Ti(solid) + 12 CH4(g) → Ti(CH3)2Cp2* + 16 H2(g)", "rev-vdW-DF2": 10.58, "r²SCAN+rVV10": 11.66, "optB88-vdW": 10.22, "RPBE": 13.62, "range": "3.40 eV, 30% of their mean size (1.44 eV without RPBE)", "signs": "agree"}, "desorption": {"about": "Whole, by detailed balance with an ideal gas, assuming that every collision sticks with no barrier, on 15 sites a nm². It may react sooner. The adsorbate's atoms vibrate harmonically on a rigid slab, with imaginary modes and those under 50 cm⁻¹ raised to that, which understates the entropy of what is loosely bound.", "°C": [200, 300, 400], "rev-vdW-DF2_zero_point_change_on_adsorbing_eV": 0.01, "free_energy_of_adsorption_at_10_Pa_eV": {"rev-vdW-DF2": [0.45, 0.72, 0.98], "r²SCAN+rVV10": [0.25, 0.52, 0.78], "optB88-vdW": [0.27, 0.54, 0.8]}, "log10_rate_constant_per_s": {"rev-vdW-DF2": [8.6, 10.0, 11.0], "r²SCAN+rVV10": [6.4, 8.2, 9.5], "optB88-vdW": [6.7, 8.4, 9.7], "range": [2.2, 1.8, 1.5]}, "unbound_at_this_structure_or_too_weakly_bound_for_a_rate_in": ["RPBE"]}, "in_rev-vdW-DF2": {"bonded": "no bond to the slab", "bonds_to_the_slab_Å": "none, and the nearest contact is 2.40 Å", "own_bonds_Å": {"Ti1–C2": 2.19, "Ti1–C6": 2.19, "Ti1–C10": 2.42, "Ti1–C12": 2.41, "C10–C12": 1.42, "Ti1–C14": 2.38, "C12–C14": 1.42, "Ti1–C16": 2.38, "C14–C16": 1.42, "Ti1–C18": 2.41, "C10–C18": 1.42, "C16–C18": 1.42, "Ti1–C20": 2.38, "Ti1–C22": 2.38, "C20–C22": 1.42, "Ti1–C24": 2.41, "C22–C24": 1.42, "Ti1–C26": 2.42, "C24–C26": 1.42, "Ti1–C28": 2.41, "C20–C28": 1.42, "C26–C28": 1.42}, "bader_charge_e": -0.22, "bader_charges_e": {"Ti1": 1.68, "C2": -0.4, "C6": -0.4, "C10": -0.12, "C12": -0.12, "C14": -0.14, "C16": -0.14, "C18": -0.12, "C20": -0.15, "C22": -0.14, "C24": -0.12, "C26": -0.12, "C28": -0.12}, "work_function_eV": {"clean": 3.18, "with_it": 2.89}, "moment_of_the_cell_μB": 0.26, "largest_move_of_a_slab_atom_Å": 0.06, "wavenumbers_cm-1": "34 44 46 49 58 64 65 121 136 189 193 197 207 232 240 250 277 279 307 322 403 461 463 569 582 591 593 601 603 735 746 788 794 794 797 801 809 830 831 831 837 879 888 891 891 1006 1009 1014 1015 1024 1035 1051 1060 1061 1063 1132 1133 1252 1254 1365 1366 1371 1371 1372 1384 1408 1413 1430 1432 1436 1436 2890 2891 2987 2989 2994 2995 3106 3108 3133 3137 3141 3143 3148 3151 3158 3163", "structure_Å": "Ti1 0.00 0.00 4.30; C2 1.46 0.38 2.72; H3 1.05 1.24 2.15; H4 2.49 0.63 3.01; H5 1.47 -0.55 2.12; C6 -1.48 -0.33 2.72; H7 -1.06 -1.16 2.12; H8 -2.51 -0.59 3.01; H9 -1.50 0.62 2.15; C10 0.54 -2.33 3.93; H11 0.61 -2.70 2.91; C12 1.60 -1.77 4.67; H13 2.63 -1.64 4.33; C14 1.09 -1.36 5.93; H15 1.66 -0.90 6.73; C16 -0.30 -1.69 5.96; H17 -0.98 -1.52 6.79; C18 -0.63 -2.29 4.72; H19 -1.62 -2.64 4.42; C20 -1.08 1.30 5.98; H21 -1.64 0.81 6.77; C22 0.31 1.62 6.02; H23 0.99 1.42 6.84; C24 0.64 2.27 4.81; H25 1.63 2.62 4.52; C26 -0.54 2.35 4.02; H27 -0.60 2.75 3.01; C28 -1.60 1.75 4.75; H29 -2.62 1.65 4.40"}, "run_times": ["a search for a fragment's poses with the learned potential PET-MAD (149 atoms): 973 s on 16 vCPUs (AMD EPYC).", "relaxations with a learned potential, and not DFT (149 atoms): 31 s on one shared H100.", "rev-vdW-DF2 relaxation of a slab, 5 runs (120 to 149 atoms): 53 to 2,242 s each on 16 vCPUs (AMD EPYC, Intel Xeon).", "rev-vdW-DF2 single point on a slab, with a search for lower electronic states, 3 runs (120 to 149 atoms): 42 to 694 s each on 16 vCPUs (AMD EPYC).", "r²SCAN+rVV10 single point on a slab, with a search for lower electronic states, 2 runs (120 to 149 atoms): 413 to 2,061 s each on 16 vCPUs (Intel Xeon).", "optB88-vdW single point on a slab, with a search for lower electronic states, 2 runs (120 to 149 atoms): 58 to 476 s each on 16 vCPUs (AMD EPYC, Intel Xeon).", "RPBE single point on a slab, with a search for lower electronic states, 2 runs (120 to 149 atoms): 42 to 262 s each on 16 vCPUs (AMD EPYC).", "rev-vdW-DF2 force constants of an adsorbate by finite differences in the DFT code, 5 runs (149 atoms): 1,642 to 3,300 s each on 16 vCPUs (AMD EPYC, Intel Xeon)."]}